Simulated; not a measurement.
{"title": "C in place of Si, by its depth in H-covered Si(001)-2×1, strained by +1.5% in its plane", "sort": "surface segregation", "process": "epitaxy on Si from the vapour, or its doping, pretreatment or contamination", "equation": "C (deep) + Si (shallow) → C (shallow) + Si (deep)", "surface": "H-covered Si(001)-2×1, strained by +1.5% in its plane: rows of dimers, eight to a cell. Each dangling bond bears H.", "series": [{"series": "surface segregation, as the strain changes (dopant: C; crystal: Si; face: (001)-2×1; cover: H)", "what_changes": "the strain", "here": "strained by +1.5% in its plane"}, {"series": "surface segregation, as the dopant changes (crystal: Si; face: (001)-2×1; cover: H; strain: strained by +1.5% in its plane)", "what_changes": "the dopant", "here": "C"}, {"series": "surface segregation, as the cover changes (dopant: C; crystal: Si; face: (001)-2×1; strain: strained by +1.5% in its plane)", "what_changes": "the cover", "here": "H"}], "method": {"slab": "The slab has 14 atomic layers, and was built, before its strain, at the bulk's r²SCAN+rVV10 lattice constants. Its lowest two layers are held, as is the underside's ending of H. The top's reconstruction and cover were chosen, and weren't tested against others. The dopant was relaxed from the lattice's sites. No other form, such as an interstitial, was searched for. For this record DFT relaxed all but the 64 held atoms of the slab's 272 (Si₂₂₃CH₄₈), in a periodic cell of 15.61 by 15.61 Å at 90° (2.44 nm²) that is 32.5 Å high.", "dft": "Plane-wave PAW DFT in our DFT code, with a cutoff of 510 eV (around which the plane waves fade out), the single k-point (0.25, 0.25), Gaussian smearing of 0.02 eV and a dipole correction. Structures were converged on r²SCAN+rVV10's own forces, to 0.03 eV/Å unless a doubt says otherwise, by our optimiser, in which a learned potential only chooses the next point. Each energy is then a single point with a search for lower electronic states, magnetic ones included. The values in HSE06-D3(BJ), rev-vdW-DF2, RPBE and ωB97M-V are such single points on r²SCAN+rVV10's structures, and not those methods' own minima or saddles. RPBE has no dispersion term, so can put a state that dispersion binds, as it does a large adsorbed molecule, far too high.", "search": "Each slab was relaxed by DFT from the built lattice, with no search for rebuilt forms, so a lower form may exist."}, "known_errors": ["This sort of step missed our check against measurements. Against 6 measured segregation enthalpies on Si(001) and Ge(001), r²SCAN+rVV10 was off by 0.29 eV on average (53% of their mean size), and too low in 4. On the same structures the error was 0.30 eV (53%) in HSE06-D3(BJ), 0.26 eV (47%) in rev-vdW-DF2, 0.28 eV (51%) in RPBE. Of 9 differences over 0.3 eV between those cases, r²SCAN+rVV10 had the right sign in 8, and was off by 0.39 eV (72%) on average. The references are all one laboratory's, from growth that may not have reached equilibrium, and no compound was checked.", "On our structures, mostly of non-metals, VASP's single points repeated 133 of r²SCAN+rVV10's barriers to 0.008 eV on average (1% of their mean size), and 159 reaction energies to 0.012 eV (1%). A finer k-mesh moved such values by under 0.01 eV on average (under 1%), and by 0.17 eV at most.", "Segregation energies can depend more on the k-mesh than that average, where the dopant gives a carrier. A dopant can also give its carrier to the surface's own states, and its energy then needn't have levelled off by the deep reference's layer.", "Energies are electronic ones, extrapolated to no smearing, with no zero-point, thermal or entropy terms and no spin–orbit coupling. They hold for this slab and coverage, and the slab's size wasn't varied for this case."], "values": [{"quantity": "segregation energy to the top atomic layer", "definition": "The neutral slab's energy with the C atom there, less that with it in the ninth atomic layer, so it's negative where the shallower site is favoured. There is one C atom to 244 Å² of the face, so neither state is the dilute bulk's. In a covered site the C atom starts bonded to that site's H.", "eV": {"r²SCAN+rVV10": -1.02, "HSE06-D3(BJ)": -1.09, "rev-vdW-DF2": -0.93, "RPBE": -1.04, "ωB97M-V": -0.95}, "agreement": "The slab's 4 methods with dispersion agree on the sign, and span 0.16 eV, or 16% of r²SCAN+rVV10's value. RPBE, without dispersion, has the same sign as r²SCAN+rVV10."}, {"quantity": "segregation energy to the second atomic layer", "definition": "As for the value before, at this site.", "eV": {"r²SCAN+rVV10": -0.45, "HSE06-D3(BJ)": -0.47, "rev-vdW-DF2": -0.43, "RPBE": -0.46, "ωB97M-V": -0.44}, "agreement": "The slab's 4 methods with dispersion agree on the sign, and span 0.04 eV, or 9% of r²SCAN+rVV10's value. RPBE, without dispersion, has the same sign as r²SCAN+rVV10."}, {"quantity": "segregation energy to the third atomic layer (between the dimer rows)", "definition": "As for the value before, at this site.", "eV": {"r²SCAN+rVV10": 0.5, "HSE06-D3(BJ)": 0.5, "rev-vdW-DF2": 0.45, "RPBE": 0.44, "ωB97M-V": 0.54}, "agreement": "The slab's 4 methods with dispersion agree on the sign, and span 0.09 eV, or 18% of r²SCAN+rVV10's value. RPBE, without dispersion, has the same sign as r²SCAN+rVV10."}, {"quantity": "segregation energy to the third atomic layer (under a dimer row)", "definition": "As for the value before, at this site.", "eV": {"r²SCAN+rVV10": -0.62, "HSE06-D3(BJ)": -0.64, "rev-vdW-DF2": -0.58, "RPBE": -0.6}, "agreement": "The slab's 3 methods with dispersion agree on the sign, and span 0.06 eV, or 10% of r²SCAN+rVV10's value. RPBE, without dispersion, has the same sign as r²SCAN+rVV10."}, {"quantity": "segregation energy to the fourth atomic layer (between the dimer rows)", "definition": "As for the value before, at this site.", "eV": {"r²SCAN+rVV10": 0.3, "HSE06-D3(BJ)": 0.31, "rev-vdW-DF2": 0.27, "RPBE": 0.28, "ωB97M-V": 0.32}, "agreement": "The slab's 4 methods with dispersion agree on the sign, and span 0.05 eV, or 17% of r²SCAN+rVV10's value. RPBE, without dispersion, has the same sign as r²SCAN+rVV10."}, {"quantity": "segregation energy to the fourth atomic layer (under a dimer row)", "definition": "As for the value before, at this site.", "eV": {"r²SCAN+rVV10": -0.45, "HSE06-D3(BJ)": -0.47, "rev-vdW-DF2": -0.42, "RPBE": -0.42, "ωB97M-V": -0.48}, "agreement": "The slab's 4 methods with dispersion agree on the sign, and span 0.06 eV, or 13% of r²SCAN+rVV10's value. RPBE, without dispersion, has the same sign as r²SCAN+rVV10."}, {"quantity": "segregation energy to the sixth atomic layer", "definition": "As for the value before, at this site.", "eV": {"r²SCAN+rVV10": -0.03, "HSE06-D3(BJ)": -0.03, "rev-vdW-DF2": -0.03, "RPBE": -0.03, "ωB97M-V": -0.03}, "agreement": "The slab's 4 methods with dispersion agree on the sign, and span 0.00 eV."}], "states": {"about": "All of these are r²SCAN+rVV10's, unless a key names another method. An atom's number is its place in the cell, and a bonded neighbour is any atom within about 1.3 times the sum of the covalent radii, which at a saddle can be a mere contact. Bader's charges are left out where their basins were doubtful, and on a slab with covalent bonds between like atoms, where their signs can mislead. Löwdin's are on another scale, and are too positive by the electrons that their orbitals miss, as their mean shows. A slab's gap and edges are those of the whole thin slab at its k-points, surface states and underside included, so they aren't the material's own. Those points omit Γ, so they can overstate even the slab's gap, and serve only to compare states. The dipole is the whole cell's, and is positive where its positive end is on top.", "each": [{"state": "C in the top atomic layer", "formula": "Si₂₂₃CH₄₈", "forms_relaxed_by_dft": 1, "bonded_neighbours_Å": {"C11": "H271 1.10, Si23 1.97, Si27 1.97, Si12 1.98"}, "loewdin_charges_e": {"C11": -0.81, "mean of all atoms": 0.04}, "gap_eV": {"r²SCAN+rVV10": 1.26, "HSE06-D3(BJ)": 1.69}, "band_edges_from_the_vacuum_eV": {"r²SCAN+rVV10": {"highest_filled": -4.97, "lowest_empty": -3.71}, "HSE06-D3(BJ)": {"highest_filled": -5.19, "lowest_empty": -3.5}}, "dipole_e_Å": 0.23, "positions_Å": "C11 8.58 7.80 23.88; Si12 10.55 7.80 24.11; Si23 8.03 6.10 23.05; Si27 8.03 9.50 23.05; H271 8.20 7.80 24.91"}, {"state": "C in the second atomic layer", "formula": "Si₂₂₃CH₄₈", "forms_relaxed_by_dft": 1, "bonded_neighbours_Å": {"C23": "Si39 1.97, Si11 1.98, Si7 1.98, Si38 2.02"}, "loewdin_charges_e": {"C23": -0.82, "mean of all atoms": 0.04}, "gap_eV": {"r²SCAN+rVV10": 1.23, "HSE06-D3(BJ)": 1.66}, "band_edges_from_the_vacuum_eV": {"r²SCAN+rVV10": {"highest_filled": -5.01, "lowest_empty": -3.78}, "HSE06-D3(BJ)": {"highest_filled": -5.23, "lowest_empty": -3.57}}, "dipole_e_Å": 0.17, "positions_Å": "Si7 8.40 4.26 23.92; Si11 8.40 7.45 23.92; C23 8.02 5.85 22.81; Si38 6.20 5.85 21.93; Si39 9.58 5.85 21.61"}, {"state": "C in the third atomic layer (between the dimer rows)", "formula": "Si₂₂₃CH₄₈", "forms_relaxed_by_dft": 1, "bonded_neighbours_Å": {"C38": "Si54 2.03, Si58 2.03, Si22 2.05, Si23 2.05"}, "loewdin_charges_e": {"C38": -0.74, "mean of all atoms": 0.04}, "gap_eV": {"r²SCAN+rVV10": 1.23, "HSE06-D3(BJ)": 1.66}, "band_edges_from_the_vacuum_eV": {"r²SCAN+rVV10": {"highest_filled": -5.01, "lowest_empty": -3.79}, "HSE06-D3(BJ)": {"highest_filled": -5.23, "lowest_empty": -3.58}}, "dipole_e_Å": 0.16, "positions_Å": "Si22 4.08 5.85 22.77; Si23 7.62 5.85 22.77; C38 5.85 5.85 21.73; Si54 5.85 4.16 20.60; Si58 5.85 7.54 20.60"}, {"state": "C in the third atomic layer (under a dimer row)", "formula": "Si₂₂₃CH₄₈", "forms_relaxed_by_dft": 1, "bonded_neighbours_Å": {"C39": "Si59 1.98, Si55 1.98, Si23 1.99, Si24 1.99"}, "loewdin_charges_e": {"C39": -0.8, "mean of all atoms": 0.04}, "gap_eV": {"r²SCAN+rVV10": 1.19, "HSE06-D3(BJ)": 1.62}, "band_edges_from_the_vacuum_eV": {"r²SCAN+rVV10": {"highest_filled": -4.99, "lowest_empty": -3.81}, "HSE06-D3(BJ)": {"highest_filled": -5.21, "lowest_empty": -3.6}}, "dipole_e_Å": 0.19, "positions_Å": "Si23 8.19 5.85 22.72; Si24 11.31 5.85 22.72; C39 9.75 5.85 21.48; Si55 9.75 4.18 20.41; Si59 9.75 7.52 20.41"}, {"state": "C in the fourth atomic layer (between the dimer rows)", "formula": "Si₂₂₃CH₄₈", "forms_relaxed_by_dft": 1, "bonded_neighbours_Å": {"C58": "Si74 2.04, Si75 2.04, Si38 2.04, Si42 2.04"}, "loewdin_charges_e": {"C58": -0.75, "mean of all atoms": 0.04}, "gap_eV": {"r²SCAN+rVV10": 1.23, "HSE06-D3(BJ)": 1.66}, "band_edges_from_the_vacuum_eV": {"r²SCAN+rVV10": {"highest_filled": -5.01, "lowest_empty": -3.77}, "HSE06-D3(BJ)": {"highest_filled": -5.23, "lowest_empty": -3.57}}, "dipole_e_Å": 0.17, "positions_Å": "Si38 5.85 6.14 21.60; Si42 5.85 9.47 21.60; C58 5.85 7.80 20.42; Si74 4.22 7.80 19.20; Si75 7.49 7.80 19.20"}, {"state": "C in the fourth atomic layer (under a dimer row)", "formula": "Si₂₂₃CH₄₈", "forms_relaxed_by_dft": 1, "bonded_neighbours_Å": {"C59": "Si39 1.99, Si43 1.99, Si75 2.01, Si76 2.01"}, "loewdin_charges_e": {"C59": -0.79, "mean of all atoms": 0.04}, "gap_eV": {"r²SCAN+rVV10": 1.22, "HSE06-D3(BJ)": 1.65}, "band_edges_from_the_vacuum_eV": {"r²SCAN+rVV10": {"highest_filled": -4.99, "lowest_empty": -3.77}, "HSE06-D3(BJ)": {"highest_filled": -5.21, "lowest_empty": -3.56}}, "dipole_e_Å": 0.18, "positions_Å": "Si39 9.75 6.14 21.35; Si43 9.75 9.46 21.35; C59 9.75 7.80 20.25; Si75 8.05 7.80 19.19; Si76 11.46 7.80 19.19"}, {"state": "C in the sixth atomic layer", "formula": "Si₂₂₃CH₄₈", "forms_relaxed_by_dft": 1, "bonded_neighbours_Å": {"C87": "Si102 2.01, Si75 2.02, Si71 2.02, Si103 2.04"}, "loewdin_charges_e": {"C87": -0.76, "mean of all atoms": 0.04}, "gap_eV": {"r²SCAN+rVV10": 1.2, "HSE06-D3(BJ)": 1.64}, "band_edges_from_the_vacuum_eV": {"r²SCAN+rVV10": {"highest_filled": -4.98, "lowest_empty": -3.78}, "HSE06-D3(BJ)": {"highest_filled": -5.21, "lowest_empty": -3.57}}, "dipole_e_Å": 0.18, "positions_Å": "Si71 7.77 4.19 18.82; Si75 7.77 7.52 18.82; C87 7.77 5.85 17.67; Si102 6.13 5.85 16.50; Si103 9.47 5.85 16.55"}, {"state": "C in the ninth atomic layer", "formula": "Si₂₂₃CH₄₈", "forms_relaxed_by_dft": 1, "bonded_neighbours_Å": {"C139": "Si122 2.02, Si151 2.03, Si155 2.03, Si123 2.03"}, "loewdin_charges_e": {"C139": -0.76, "mean of all atoms": 0.04}, "gap_eV": {"r²SCAN+rVV10": 1.21, "HSE06-D3(BJ)": 1.64}, "band_edges_from_the_vacuum_eV": {"r²SCAN+rVV10": {"highest_filled": -4.98, "lowest_empty": -3.77}, "HSE06-D3(BJ)": {"highest_filled": -5.2, "lowest_empty": -3.56}}, "dipole_e_Å": 0.18, "positions_Å": "Si122 6.14 7.80 14.76; Si123 9.47 7.80 14.80; C139 7.81 7.80 13.63; Si151 7.81 6.13 12.49; Si155 7.81 9.48 12.49"}]}, "run_times": ["r²SCAN+rVV10 relaxation in our DFT code, with the learned potential PET-MAD choosing the steps, 8 runs (272 atoms): 126 to 983 s each on 16 vCPUs (AMD EPYC, Intel Xeon).", "r²SCAN+rVV10 single point in our DFT code, with a search for lower electronic states, 8 runs (272 atoms): 200 to 1,400 s each on 16 vCPUs (AMD EPYC, Intel Xeon).", "rev-vdW-DF2 single point in our DFT code, with a search for lower electronic states, 8 runs (272 atoms): 164 to 445 s each on 16 vCPUs (AMD EPYC, AMD EPYC 9755, Intel Xeon, Intel Xeon Platinum 8488C).", "RPBE single point in our DFT code, with a search for lower electronic states, 8 runs (272 atoms): 139 to 236 s each on 16 vCPUs (AMD EPYC, Intel Xeon).", "a run of our DFT code that needed more memory, 15 runs (272 atoms): 297 to 2,421 s each on 16 vCPUs (AMD EPYC, Intel Xeon, Intel Xeon Platinum 8488C).", "HSE06-D3(BJ) single point in our DFT code, with a search for lower electronic states, 8 runs (272 atoms): 850 to 2,342 s each on 32 vCPUs (AMD EPYC, AMD EPYC 9755, Intel Xeon).", "a run of our DFT code that needed more memory, 7 runs (272 atoms): 3,164 to 4,934 s each on 32 vCPUs (AMD EPYC 9755, Intel Xeon).", "ωB97M-V single point in our DFT code, with a search for lower electronic states, 7 runs (272 atoms): 3,358 to 6,691 s each on 60 vCPUs (Intel Xeon)."]}